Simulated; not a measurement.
{"formula": "Sc3AlO6", "space_group": "Cmc2_1", "property": "effective masses", "method": {"name": "r²SCAN without spin–orbit coupling or phonons, as the bare bands' conductivity masses, averaged over each edge's carriers at 300 K", "program": "The DFT code and BoltzTraP2 26.3.1"}, "notes": ["A carrier's mass is the harmonic mean over directions.", "The distance to the next band is the least at one k-point, among the states within 0.1 eV of the edge.", "Coordinates of k are in the reciprocal axes of the conventional cell.", "The remaining notes are on the crystal's structure and ground state.", "The gap in r²SCAN is typically 20 to 30% too narrow, by our tests."], "caution": "Some of these results are doubtful; see the notes after them.", "structure": {"cell": {"a": 8.264, "b": 10.385, "c": 5.065}, "sites": [["Sc", "4a", 0, 0.1003, 0], ["Sc", "8b", 0.192, 0.3962, 0.0557], ["Al", "4a", 0, 0.3023, 0.585], ["O", "4a", 0, 0.2861, 0.2408], ["O", "4a", 0, 0.4574, 0.7288], ["O", "8b", 0.1595, 0.2305, 0.7631], ["O", "8b", 0.1618, 0.0227, 0.2779]], "relaxed_in": "r²SCAN", "starting_structure": "a calculated one from the Alexandria database"}, "values": {"electron_mass_mₑ": 3.4, "electron_masses_by_direction_mₑ": {"along a": 1.8, "along c": 4.7, "along b": 9.1}, "electron_density_of_states_mass_mₑ": 8.6, "effective_density_of_conduction_states_at_300_K_per_cm3": 6.3e+20, "conduction_bottom_at": "zone-boundary point k = (0, 1, 0)", "distance_to_the_next_conduction_band_eV": 0.0, "hole_mass_mₑ": 2.4, "hole_masses_by_direction_mₑ": {"along c": 1.1, "along a": 5.5, "along b": 9.6}, "hole_density_of_states_mass_mₑ": 6.2, "effective_density_of_valence_states_at_300_K_per_cm3": 3.9e+20, "valence_top_at": "zone-boundary point k = (0, 1, 0)", "distance_to_the_next_valence_band_eV": 0.0}, "ground_state": {"method": "r²SCAN", "program": "dft", "energy_above_hull_meV_per_atom": 73, "magnetic_order": "none"}, "notes_on_the_results": {"notes": ["The remaining notes are on the crystal's structure and ground state.", "The crystal lies 73 meV per atom above another structure of this formula, one from Alexandria in space group R-3."], "on_the_method": {"known_error": "We have no test on bands as narrow as its electrons', whose masses depend strongly on the functional, and whose real carriers often hop as small polarons, while in our tests the holes' masses of nine semiconductors were 13% off HSE06's."}}, "run_times": {"this_property": ["r²SCAN single point with band energies, 6 runs (20 atoms, 48 k-points): from 14 s (bands at 48 k-points) to 46 s (bands at 285 k-points) on 16 vCPUs (AMD EPYC), summing to 2.7 min.", "BoltzTraP2, band interpolation and Boltzmann transport (20 atoms, 9 bands, 618 irreducible k-points): 21 s on 4 vCPUs (Intel Xeon).", "Together these used 45 vCPU-minutes."]}}